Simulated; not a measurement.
{"formula": "Ba6Sc2Al4O15", "space_group": "P2/c", "property": "point defect", "of": {"defect": "Mg on Al's site", "site": ["Al", "4g", 0.2492, 0.2485, 0.0535]}, "method": {"name": "r²SCAN supercell at one k-point, searched from several starting structures in PBEsol, corrected for its size, and set against HSE06's band edges", "program": "VASP 6.6.1, with our DFT code for the band edges and the permittivity, and pydefect 0.10.1 for the correction", "known_error": "Twenty-four acceptors' levels were 0.26 eV from measured ones on average, and mostly too deep, and localised holes were up to 0.8 eV too deep; formation energies were 0.5 eV off for Schottky and Frenkel pairs, nearly all in halides, and a like calculation of neutral oxygen vacancies was 0.8 eV off."}, "notes": ["Charges from +1 to −1 were calculated, in a supercell of 108 atoms whose images lie 9.7 Å apart. There, at one mean-value k-point, away from Γ, VASP relaxed eleven defect structures with PBEsol, and then, with r²SCAN, the best at each charge that the defect held. A relaxation stops, often at its first step in the second functional, once it is predicted to gain under 4 meV more in the first or 8 meV in the second, and that gain is counted. One that runs out of steps may have up to 50 meV left. The size correction (after Kumagai and Oba) uses a static permittivity of 15 to 23 by axis. Of two sites it is on the one that is lowest at a charge of −1, by 0.48 eV in PBEsol. Its other charges were started only there, and on another site its levels may differ.", "The remaining notes are on the crystal's structure and ground state.", "The gap in r²SCAN is typically 20 to 30% too narrow, by our tests."], "caution": "Some of these results are doubtful; see the notes after them.", "values": {"host_band_gap_eV": 5.37, "stable_charges": [0, -1], "further_charges_may_be_stable": true, "transition_levels": [{"charges": "0/-1", "above_valence_band_eV": 1.16, "below_conduction_band_eV": 4.21, "kind": "hole localised at the defect"}], "formation_energy_with_fermi_level_at_valence_band_top_eV": {"+1": 1.59, "0": 1.08, "-1": 2.24}, "formation_energy_with_fermi_level_in_mid_gap_eV": -0.44, "growth_for_these_energies": {"favours_the_defect": "most", "chemical_potentials_from_elements_at_0_K_eV": {"Mg": -4.85, "Al": -7.38}, "in_equilibrium_with": ["O₂ gas at 1000 K and 1 bar", "solid Ba₄Al₂O₇ from the Materials Project", "solid Ba₇Sc₆Al₂O₁₉ from the Materials Project", "solid MgO from the Materials Project"]}, "unpaired_electrons": {"0": 1, "-1": 0}, "capture_of_a_carrier": {"charge_before": 0, "captures": "electron", "zero_phonon_line_eV": 4.21, "relaxation_energy_eV": 1.2, "mean_phonon_energy_meV": 52, "huang_rhys_factor": 22.9, "classical_barrier_to_nonradiative_capture_eV": 1.89, "emission_peak_if_radiative_eV": 3.01, "emission_width_at_300_K_eV": 0.67}}, "structure": {"cell": {"a": 7.756, "b": 5.769, "c": 18.067, "beta": 92.02}, "sites": [["Ba", "2e", 0, 0.2347, 0.25], ["Ba", "2f", 0.5, 0.1926, 0.25], ["Ba", "4g", 0.0276, 0.2475, 0.5884], ["Ba", "4g", 0.4987, 0.2533, 0.5806], ["Sc", "4g", 0.2515, 0.2496, 0.4114], ["Al", "4g", 0.2226, 0.2581, 0.7715], ["Al", "4g", 0.2492, 0.2485, 0.0535], ["O", "2e", 0, 0.7205, 0.25], ["O", "4g", 0.0563, 0.2597, 0.1037], ["O", "4g", 0.2366, 0.0038, 0.4965], ["O", "4g", 0.238, 0.4933, 0.9923], ["O", "4g", 0.2444, 0.023, 0.8347], ["O", "4g", 0.2658, 0.4843, 0.3213], ["O", "4g", 0.3174, 0.1839, 0.6902], ["O", "4g", 0.4674, 0.251, 0.0889]], "relaxed_in": "r²SCAN", "starting_structure": "a guess, made by putting other elements into another crystal's structure, and relaxing or resizing it with learned potentials"}, "ground_state": {"method": "r²SCAN", "program": "our DFT code", "energy_above_hull_meV_per_atom": 0, "magnetic_order": "none"}, "notes_on_the_results": {"notes": ["Aligned by the mean electrostatic potential, HSE06's valence-band top lies 0.77 eV below r²SCAN's, and its conduction-band bottom 0.29 eV above r²SCAN's, whose gap is 4.32 eV with the supercell's settings. Unless it is said below, a deep level stays put while those edges move, so its depth changes by that edge's shift.", "At the level (0/−1) the hole is localised on a single O (one with 4 Ba, 1 Mg and 1 Sc neighbours). Its energy is taken from the orbital that it empties, in the distorted cell with that orbital filled, since r²SCAN would spread it out, and moves with the valence-band top from r²SCAN to HSE06. It isn't known whether the defect can turn positive, since no starting structure put a second hole into the first one's distortion.", "At a charge of −1, it has 4 O at 1.94 to 1.96 Å, where Al had 4 O at 1.79 Å. At a charge of 0 the defect has the localised hole. 74% of its orbital is on one O, with 15% in all on two more O nearby. The first O's bond to Mg, of 1.94 Å, lengthens by 0.06 Å, its bond to Sc, of 2.04 Å, lengthens by 0.21 Å, and its 4 bonds to Ba, of 2.86 to 3.01 Å, lengthen by between 0.06 and 0.09 Å.", "At a charge of +1 it or the atoms near it can rearrange, but the best such structure that was found misses being stable by 0.51 eV where it comes nearest: it has 4 O at 1.84 to 1.95 Å, where Al had 4 O at 1.79 Å, and lies 0.4 Å off the site, and one O atom has moved 1.1 Å off its site, and two O have formed a bond of 1.55 Å.", "At a charge of 0 the defect can capture an electron from the conduction-band bottom, which frees 4.21 eV. The atoms then move, by 3.3 amu^½ Å in mass-weighted distance, and give 1.20 eV to phonons, so the emission peaks at 3.01 eV. Of that relaxation, 0.31 eV is the correction for the cell's size, mostly for the ions' polarisation beyond it. The motion and its forces are only those within the cell. By the forces that set off that motion, the phonons' mean energy is 52 meV, and so the Huang–Rhys factor is 23. That makes the band 0.59 eV wide at half its height in the cold, and 0.67 eV at 300 K. The two states' parabolas cross 1.9 eV up, which is the classical barrier to capture without light. Any error in HSE06's gap passes into these energies. Stiff modes rule the phonons' mean energy, so the Huang–Rhys factor is a lower bound. The electron is taken from its band's edge, though by this method it first traps itself in this crystal, by perhaps 0.38 eV, which would lower the zero-phonon line by as much. In our tests in GaN, this method's emission peaks were 0.15 to 0.9 eV too low.", "By this method a hole also traps itself in the perfect crystal, by 0.86 eV, so no more than the rest of its depth binds it to the defect.", "O₂ is taken as no richer than at 1000 K and 1 bar, and all else is at 0 K. With the Fermi level less than 3.13 eV below the conduction-band bottom its energy is below zero, so it would form until it had pushed the Fermi level back.", "Only the nearest neighbours are listed, so longer bonds may be left out. HSE06 often makes so wide a gap too narrow, by a few tenths of an eV or, in the widest, by over 2 eV, so levels may lie further from one edge or both than is given, and one just inside the true gap may be missed. The edges' error also passes into the formation energies of charged states, and of those with a shallow or localised carrier."]}, "run_times": {"this_property": ["Our DFT code, r²SCAN single point (54 atoms, 12 k-points): 7 s on 16 vCPUs (AMD EPYC).", "Our DFT code, HSE06 single point with band energies (54 atoms, 8 k-points, bands at 1 k-point): 4.2 min on 32 vCPUs (Intel Xeon).", "Our DFT code, r²SCAN single point with band energies (54 atoms, 30 k-points, bands at 4 k-points): 17 s on 16 vCPUs (Intel Xeon).", "Our DFT code, r²SCAN DFPT Γ-point phonons, permittivity and Born charges with their ground state (54 atoms, 12 k-points, further k-points of its own for the field's response): 2.6 min on 16 vCPUs (AMD EPYC).", "pydefect, finite-size charge corrections, 19 runs: 2 to 11 s each on 4 vCPUs, summing to 69 s.", "Its runs, timed or not, include those on the perfect crystal, and any on an element, but not those behind its hull of competing phases."]}}